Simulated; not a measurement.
{"step": "Si3H8* → SiH3SiH2* + SiH3*", "covered_by": "C6H6*, 3 in the cell, or 1.8 a nm²", "abbreviations": {"C6H6": "benzene, C6H6"}, "face": "tetragonal MoSi₂(112)", "about": "Part of a network of reactions for the thermal atomic layer deposition of MoSi2 on itself. The slab was cut from the crystal at rev-vdW-DF2's lattice (a = 3.215, c = 7.867 Å), and is 8.3 Å thick, with its lowest 57% of atoms held and Si outermost. In rev-vdW-DF2 it had the lowest surface energy of 19 endings of 9 low-index faces that aren't polar, each in its smallest cell, at chemical potentials midway between those of the film's equilibria with its two neighbouring solids. In rev-vdW-DF2's tests of this slab with Cl, CO and an adatom, a finer k-mesh than the energies' moved an energy of adsorption by up to 0.02 eV (1.8%), a wider cell (where the site was the same) by 0.03 eV (2.3%), and more held layers by 0.09 eV (7.4%), where the percentages are of those energies' mean size. Its outer atoms shift off their symmetric places, in patterns that lie within 0.02 eV a cell of one another. The film is taken to be this form of the crystal, though it may grow in another, or be amorphous.", "method": "Plane-wave PAW DFT in our DFT code. rev-vdW-DF2 made the structures and vibrations, from starts that learned potentials proposed, and r²SCAN+rVV10, optB88-vdW and RPBE are single points on those structures. optB88-vdW is close kin to rev-vdW-DF2, so their agreement shows little. RPBE has no dispersion, so it binds large fragments too weakly, to the slab and to each other. A star marks what is adsorbed. Energies are electronic, with no zero-point energy unless they say so. PET-MAD ran with D3 dispersion. The slab is Mo32Si80, with its lowest 64 atoms held, in a cell of 1.65 nm² by 27.5 Å, with a dipole correction. Its k-mesh is 2×2 shifted for structures and 2×2 shifted for energies, which are extrapolated from a Gaussian smearing of 0.2 eV. Each energy had a search for lower electronic states. rev-vdW-DF2's also tested for a magnet, and the other methods have spin only where it found one. In a bond or a structure the slab's atoms are marked (s) and the layer's (l), and z is from the slab's highest atom under the layer alone. Atoms count as bonded within 1.22 times the sum of their covalent radii plus 0.1 Å, and hollows of different stacking aren't told apart. Wavenumbers are with the slab held still, so by the reduced mass the stretch of a bond to one of its atoms is too low, by up to about half where that atom is much the lighter. The layer is held still too, so the stretch of a heavy atom's bond to one of its light atoms can be several times too low. The layer's copies are spectators, and whatever the equation names is added to them. Every structure has that same count, which stay whole on the slab but are arranged anew, and its energy is taken against the layer alone, as its own search arranged it, which needn't be the lowest way. What is added can squeeze the spectators into the rest of a small cell, which can cost more than on a wide face at this coverage. Only a metal atom that is added, bare or in a complex, may bond to spectators, and not if one of its ligands is their like. Any other bond to one counts as another species, and so as another step. Whether such a layer would form, or last at a process's temperature, isn't tested here. Each reactant and product is at its lowest found, in a cell of its own with the whole layer. But Si3H8* was sought by landing the free molecule, so a lower form may lie behind a barrier. A path may pass through such a form, and the values still count from the given one.", "the_layer_alone_in_rev-vdW-DF2": {"copies_by_their_bonds": {"C to 1 Si (×2)": 3}}, "search": "The learned potential PET-MAD began 18 scans and 40 guesses with the bonds half made, tried tops in 112 further arrangements of the spectators, and refined the lowest. DFT tried 3 of its lowest paths, and a lower one may exist. Moves between sites, of the spectators too, are taken to be faster than the step.", "known_errors": ["Against 15 barriers of small molecules on Ru, Rh, Ir and NiAl, derived from measurements (three are those of functionals that match molecular beams, one of them RPBE), the mean absolute error was 0.41 eV (46% of the mean size) in rev-vdW-DF2, 0.50 (55%) in r²SCAN+rVV10, 0.35 (39%) in optB88-vdW and 0.16 (18%) in RPBE. On average rev-vdW-DF2 put the 7 from the gas 0.56 eV (77%) too low, the 5 splittings on the surface 0.29 eV (31%) too low and the 3 recombinations 0.28 eV (22%) too high. In rev-vdW-DF2, 29 differences between them of over 0.2 eV (0.87 on average) were 58% off, and 86% had the right sign. So rev-vdW-DF2 missed our pass mark (0.2 eV and 25%, with differences under 50% off and 85% right in sign). RPBE met it. Trends between faces are barely tested. No measured case had a halogen, a precursor or a large ligand, or was on Mo or a silicide.", "That check is of clean faces. Among spectators only two values were checked, water's binding among O on Ru and CO's barrier to burning among O on Rh (with 0.44 of a layer, against the measured 0.5), and the mean absolute error was 0.18 eV (20% of the mean size) in rev-vdW-DF2, 0.33 (37%) in r²SCAN+rVV10, 0.18 (21%) in optB88-vdW and 0.27 (30%) in RPBE. These are too few for a pass.", "A lower arrangement may exist. A fragment that is no step's reactant has seldom had such a start.", "Of 161 random states and tops on covered faces, a search twice as long from another seed found one lower by over 0.1 eV for 29 (18%), by 1.12 eV at most, and only a higher one for 25. It found one for 1 of the 2 that had none.", "In 14 random cases with no spin in the narrower cells, VASP's r²SCAN+rVV10 gave the saddles' heights over their two ends within 0.008 eV of this program's on average (1.0% of their mean size), and 0.04 eV at worst."], "outcome": "On the lowest proposed path DFT couldn't converge this step's saddle, so the barrier is only an estimate, which may be too high or too low. The top is no stationary point: DFT relaxed it with its reacting coordinates held where PET-MAD's path was highest, and with springs on any other bond within the adsorbate that was about to part. Its distances from the slab were held too, as a first relaxation slid away from that point or was otherwise unsound. ", "top_above_the_reactants_eV": {"clean": {"rev-vdW-DF2": 0.53, "r²SCAN+rVV10": 0.5, "optB88-vdW": 0.63, "RPBE": 0.76}}, "top_above_the_free_molecule_eV": {"clean": {"rev-vdW-DF2": -0.02, "r²SCAN+rVV10": -0.03, "optB88-vdW": -0.01, "RPBE": 1.03}}, "top_above_the_products_eV": {"clean": {"rev-vdW-DF2": 1.84, "r²SCAN+rVV10": 1.97, "optB88-vdW": 1.93, "RPBE": 2.11}}, "reaction_energy_eV": {"covered": {"rev-vdW-DF2": -0.84, "r²SCAN+rVV10": -0.9, "optB88-vdW": -0.83, "RPBE": -0.72, "range": "0.18 eV, 22% of their mean size (0.07 eV without RPBE)", "signs": "agree"}, "clean": {"rev-vdW-DF2": -1.31, "r²SCAN+rVV10": -1.47, "optB88-vdW": -1.29, "RPBE": -1.36}}, "in_rev-vdW-DF2": {"apart": {"Si3H8*": "it lies clear of the slab", "SiH3SiH2*": "Si to 1 Si", "SiH3*": "Si to 1 Si"}, "at_the_top": {"bonds_to_the_slab_Å": {"Si1–Si(s)": [2.53]}, "own_bonds_Å": {"Si1–H2": 1.53, "Si1–H3": 1.5, "Si1–H4": 1.54, "Si1–Si5": 2.46, "Si5–H6": 1.6, "Si5–H7": 1.51, "Si5–Si8": 2.37, "Si8–H9": 1.49, "Si8–H10": 1.5, "Si8–H11": 1.5}, "bader_charge_e": -0.26, "bader_charges_e": {"Si1": 1.81, "Si5": 1.06, "Si8": 1.92}, "work_function_eV": {"the_layer_alone": 4.27, "with_it": 4.57}, "wavenumbers_cm-1": "90i 45 55 88 99 106 135 146 251 317 376 393 417 435 460 513 616 731 792 826 835 897 911 915 964 1381 1848 1947 2066 2110 2124 2133 2158", "to_the_nearest_spectators_Å": ["Si1–H(l) 2.76", "Si1–H(l) 2.83", "H4–H(l) 3.10"]}}, "notes": ["Some of the clean face's values are from a cell of another width.", "In RPBE the reactant lies above the free molecule at this structure, so barriers and rates from that state mean little there."], "doubts": ["Some of these results are doubtful; see the notes after them."], "notes_on_the_results": {"doubts": ["In rev-vdW-DF2 1 of 4 starts of SiH3* didn't stay as they were. The lowest of those bonded to a spectator, or changed or pushed off one, 0.07 eV below the given state, which may be short-lived."]}, "run_times": ["a search for a fragment's layers with the learned potential PET-MAD (172 atoms): 1,796 s on 16 vCPUs (AMD EPYC).", "anneals by molecular dynamics, and relaxations with a learned potential, and not DFT (148 atoms): 67 s on one shared H100.", "relaxations with a learned potential, and not DFT (148 atoms): 3 s on one shared H100.", "rev-vdW-DF2 relaxation of a slab in our DFT code, 4 runs (148 atoms): 180 to 809 s each on 16 vCPUs (AMD EPYC).", "rev-vdW-DF2 single point on a slab in our DFT code, with a search for lower electronic states, 4 runs (148 to 159 atoms): 74 to 340 s each on 16 vCPUs (AMD EPYC, Intel Xeon).", "a search for a fragment's poses with the learned potential PET-MAD (123 atoms): 617 s on 16 vCPUs (AMD EPYC).", "a search for a step's saddles with the learned potential PET-MAD, 2 runs (123 to 159 atoms): 2,059 to 4,920 s each on 16 vCPUs (Intel Xeon).", "a search for a fragment's poses among spectators with the learned potential PET-MAD (159 atoms): 1,487 s on 16 vCPUs (AMD EPYC).", "rev-vdW-DF2 search for a saddle and its ends in our DFT code, with the learned potential PET-MAD choosing the steps, 2 runs (159 atoms): 7,670 to 9,852 s each on 16 vCPUs (Intel Xeon).", "r²SCAN+rVV10 single point on a slab in our DFT code, with a search for lower electronic states, 2 runs (148 to 159 atoms): 122 to 242 s each on 16 vCPUs (AMD EPYC, Intel Xeon).", "optB88-vdW single point on a slab in our DFT code, with a search for lower electronic states, 2 runs (148 to 159 atoms): 43 to 76 s each on 16 vCPUs (AMD EPYC, Intel Xeon).", "RPBE single point on a slab in our DFT code, with a search for lower electronic states, 2 runs (148 to 159 atoms): 35 to 40 s each on 16 vCPUs (AMD EPYC, Intel Xeon).", "rev-vdW-DF2 relaxation of a held top in our DFT code, with the learned potential PET-MAD choosing the steps, 2 runs (159 atoms): 216 to 217 s each on 16 vCPUs (Intel Xeon).", "rev-vdW-DF2 force constants of an adsorbate by finite differences in our DFT code, 2 runs (159 atoms): 963 to 1,358 s each on 16 vCPUs (Intel Xeon)."]}